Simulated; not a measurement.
{"formula": "Cu6MgOF11", "space_group": "P1", "property": "magnetic ground state among collinear orders", "method": {"name": "r²SCAN+U (U = 3 eV on Cu)", "program": "dft", "known_error": "It can choose the wrong order, or give one to a crystal that really has none, and on three antiferromagnets of divalent Cu in our tests, r²SCAN with a U made the strongest coupling 1.3 to 1.9 times the measured one. Its competing phases and elements may have used any of our builds. Put on one zero, their energies agreed within 0.13 meV per atom in nine of ten, but about one magnetic run in fifty ended in another state."}, "notes": ["The moments are spins alone, and a site's is that within a sphere whose radius is about 0.4 of its atom's shortest bond.", "A label such as Cu1 counts that element's sites, in the structure's order.", "In our tests on five chlorides and bromides, the gap in r²SCAN with a U was up to 1.5 eV too narrow. We have tested no fluoride, whose gap may be several eV too narrow."], "caution": "Some of these results are doubtful; see the notes after them.", "values": {"magnetic_order": "antiferromagnetic", "kind_of_order_is_decided_in_this_method": false, "net_moment_μB_per_formula_unit": 0.0, "site_moments_μB": {"Cu1": [0.04, -0.04], "Cu2": [0.75, -0.75], "Cu3": [0.75, -0.75], "Cu4": [0.74, -0.74], "Cu5": [0.77, -0.77], "Cu6": [0.75, -0.75], "O": [0.18, -0.18], "F2": [0.04, -0.04], "F4": [0.05, -0.05], "F5": [0.11, -0.11], "F6": [0.05, -0.05], "F7": [0.05, -0.05], "F8": [0.04, -0.04], "F9": [0.04, -0.04], "F11": [0.07, -0.07]}, "list_of_orders": [{"order": "spins opposed in all of the Cu2–Cu4 pairs at 3.13 Å, all of the Cu4–Cu5 pairs at 3.21 Å, none of the Cu2–Cu5 pairs at 3.41 Å, all of the Cu3–Cu4 pairs at 3.44 Å, none of the Cu3–Cu6 pairs at 3.49 Å, all of the Cu4–Cu6 pairs at 3.54 Å, none of the Cu5–Cu6 pairs at 3.62 Å and all of the Cu4–Cu6 pairs at 3.78 Å", "energy_meV_per_magnetic_atom": -1.1}, {"order": "spins opposed in all of the Cu2–Cu4 pairs at 3.13 Å, all of the Cu4–Cu5 pairs at 3.21 Å, none of the Cu2–Cu5 pairs at 3.41 Å, all of the Cu3–Cu4 pairs at 3.44 Å, all of the Cu3–Cu6 pairs at 3.49 Å, none of the Cu4–Cu6 pairs at 3.54 Å, none of the Cu5–Cu6 pairs at 3.62 Å and none of the Cu4–Cu6 pairs at 3.78 Å", "energy_meV_per_magnetic_atom": -1.0}, {"order": "spins opposed in all of the Cu2–Cu4 pairs at 3.13 Å, all of the Cu4–Cu5 pairs at 3.21 Å, all of the Cu2–Cu5 pairs at 3.41 Å, all of the Cu3–Cu4 pairs at 3.44 Å, none of the Cu3–Cu6 pairs at 3.49 Å, all of the Cu4–Cu6 pairs at 3.54 Å, none of the Cu5–Cu6 pairs at 3.62 Å and all of the Cu4–Cu6 pairs at 3.78 Å", "energy_meV_per_magnetic_atom": -0.6}, {"order": "the ground state's order (spins opposed in all of the Cu2–Cu4 pairs at 3.13 Å, none of the Cu4–Cu5 pairs at 3.21 Å, none of the Cu2–Cu5 pairs at 3.41 Å, all of the Cu3–Cu4 pairs at 3.44 Å, none of the Cu3–Cu6 pairs at 3.49 Å, all of the Cu4–Cu6 pairs at 3.54 Å, all of the Cu5–Cu6 pairs at 3.62 Å and all of the Cu4–Cu6 pairs at 3.78 Å)", "energy_meV_per_magnetic_atom": -0.1}, {"order": "parallel spins", "energy_meV_per_magnetic_atom": 0}]}, "structure": {"cell": {"a": 5.128, "b": 5.589, "c": 7.836, "alpha": 91.27, "beta": 98.39, "gamma": 98.87}, "sites": [["Cu", "1a", 0, 0, 0], ["Cu", "1a", -0.0389, 0.7163, 0.4311], ["Cu", "1a", 0.2558, 0.354, 0.5172], ["Cu", "1a", 0.4256, 0.8612, 0.7418], ["Cu", "1a", 0.4664, 0.5677, 0.0876], ["Cu", "1a", 0.8966, 0.3988, 0.7506], ["Mg", "1a", 0.5645, 0.0479, 0.308], ["O", "1a", 0.1437, 0.6123, 0.6419], ["F", "1a", 0.1374, 0.3922, 0.9691], ["F", "1a", 0.2156, 0.0785, 0.3575], ["F", "1a", 0.2139, 0.1145, 0.6872], ["F", "1a", 0.3322, 0.8702, 1.0698], ["F", "1a", 0.2217, 0.5659, 0.3276], ["F", "1a", 0.6438, 0.6378, 0.8462], ["F", "1a", 0.6782, 0.8574, 0.5081], ["F", "1a", 0.6422, 0.3122, 0.1667], ["F", "1a", 0.6837, 0.3285, 0.5157], ["F", "1a", 0.7037, 0.1172, 0.8411], ["F", "1a", 0.7776, 0.8054, 0.2094]], "relaxed_in": "r²SCAN+U (U = 3 eV on Cu)", "starting_structure": "a calculated one from the Materials Project"}, "ground_state": {"method": "r²SCAN+U", "program": "dft", "energy_above_hull_meV_per_atom": 95}, "notes_on_the_results": {"notes": ["By their coarse meshes of k-points, the list's energies can be several meV off.", "The crystal's relaxation moved far from the starting structure.", "Another structure of this formula, one from the Materials Project in space group P1 too but with its atoms arranged differently, lies 10 meV per atom below the crystal.", "The magnetic order is undecided, since the lowest states are too close to rank with confidence. One of them has a net moment of 3.0 μB per formula unit, and the values are for another. Spins are parallel out to 3.13 Å, and opposed in all of the Cu2–Cu4 pairs at 3.14 Å and in none of the Cu4–Cu5 pairs at 3.20 Å. The pairs that F bridges at over 140° are Cu–F–Cu at 4.08 Å (142°), all opposed; and Cu–F–Cu at 4.15 Å (145°), all parallel.", "This is the lowest state found from 51 collinear starts. The list's distances and energies, per magnetic atom, are from rougher runs with fewer k-points, on the structure relaxed from parallel spins. With the two compared states relaxed and with the full k-points, this state lies 2.5 meV per magnetic atom below parallel spins. The order that is lowest in the list ends 0.2 meV per magnetic atom above this one. The gap depends on the order: in r²SCAN+U and on the same k-points, another state, with a net moment of 3.0 μB per formula unit, has a gap that is 0.17 eV narrower. In the rougher runs, an opposed order at +0.3 meV per magnetic atom has a gap in r²SCAN+U that is 0.24 eV wider than parallel spins'. The list leaves out further states, from 0.0 up. The atoms that count as magnetic here are 5/6 of the Cu.", "The electrons with a U may settle in several states, and this is the lowest that a search found in this cell."]}}